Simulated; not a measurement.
{"formula": "MnAu3", "space_group": "I4/mmm", "property": "orbital make-up of the electronic states", "method": {"name": "r²SCAN, with Löwdin's projections of the states", "program": "our DFT code", "known_error": "In our tests on 61 crystals, our DFT code and VASP agreed within 0.05 eV on a centre and 1 point on a share nine times in ten, but another choice of orbitals often changes a share by 10 to 60% of itself, and typically moves a centre by 0.1 eV, or by 0.3 for an early metal's d and 0.7 for a metal's p."}, "notes": ["Our DFT code projects the states on free atoms' orbitals, made orthogonal by Löwdin's method, and our own script averages over energy, so counts and shares are approximate.", "A shell's centre is the mean energy of the middle 80% of its filled states, over all its element's atoms, and its marks are the means around their 10% and 90% points. Its count includes its share of the bonds, so a formally empty shell has one too.", "Energies are from the Fermi level, and states are counted down to −12 eV. A shell may have gaps between its marks, so its centre is a mean and needn't be a level. Weight in a distant band can pull a mark far out, and the centre too.", "Densities of states are of both spins, and are converged to about 5%, except beside narrow peaks and in dips. Those at the Fermi level are averaged over about 0.1 eV, so beside a steep edge they take in its tail.", "These states are calculated without spin–orbit coupling, which would split Au 5d.", "The remaining notes are on the crystal's structure and ground state.", "r²SCAN can give a metal moments that are too large, or that the real one lacks, and can choose the wrong order."], "caution": "Some of these results are doubtful; see the notes after them.", "values": {"filled_shells": {"Mn 3d": {"electrons_per_atom": 5.4, "centre_eV": -3.62, "lower_mark_eV": -5.7, "upper_mark_eV": -2.1}, "Au 5d": {"electrons_per_atom": 9.7, "centre_eV": -4.75, "lower_mark_eV": -6.6, "upper_mark_eV": -2.7}}, "states_at_the_fermi_level_per_eV_per_atom": 0.35, "mean_states_per_eV_per_atom_in_ranges_from_the_fermi_level": {"−1.5 to 0 eV": 0.3, "−0.3 to 0 eV": 0.34, "0 to 0.3 eV": 0.36, "0 to 1.5 eV": 0.39}, "shares_at_the_fermi_level_percent": {"Mn 3d": 22, "Au 5d": 18, "the rest": 60}, "states_at_the_fermi_level_per_eV_per_atom_of_its_element": {"Mn 3d": 0.31, "Au 5d": 0.084}}, "structure": {"cell": {"a": 4.091, "c": 8.123}, "sites": [["Mn", "2a", 0, 0, 0], ["Au", "2b", 0, 0, 0.5], ["Au", "4d", 0, 0.5, 0.25]], "relaxed_in": "r²SCAN", "starting_structure": "a calculated one from the Alexandria database"}, "ground_state": {"method": "r²SCAN", "program": "our DFT code", "energy_above_hull_meV_per_atom": 16, "magnetic_order": "antiferromagnetic"}, "notes_on_the_results": {"notes": ["Within 1.5 eV of the Fermi level the density of states, per eV and atom and averaged over about 0.1 eV, is highest (0.63) at +1.45 eV. Within 1.5 eV of the Fermi level it is lowest (0.26) at −0.80 eV.", "The rest of the states lies in shells that aren't named, such as most elements' outer s, or in no orbital, as between the atoms. At the Fermi level it is so large that the named shells are a poor description. Most metals' empty p shells aren't projected on, so their neighbours' counts and shares take in part of that weight.", "The remaining notes are on the crystal's structure and ground state.", "Another structure of this formula, one from OQMD in space group Pmmn, lies 6 meV per atom below the crystal.", "In its magnetic order, a distortion strains the crystal by up to 0.5%, which is averaged out in the structure that is given."]}, "run_times": {"this_property": ["Our DFT code, r²SCAN single point with density of states (8 atoms, 10×10×10 k-mesh, 18×18×18 k-mesh for the density of states, spin-polarised): 89 s on 16 vCPUs (AMD EPYC)."]}}